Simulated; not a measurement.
{"formula": "CsCuPuSe3", "space_group": "Cmcm", "property": "magnetic ground state among collinear orders", "method": {"name": "r²SCAN+rVV10", "program": "dft", "known_error": "On compounds of Ce, Yb and the actinides in our tests, it told rightly whether a magnet has a net moment or is an antiferromagnet in 29 of 41, and gave moments to 30 of 43 that have no magnetic order."}, "notes": ["The moments are spins alone, and a site's is that within a sphere whose radius is about 0.4 of its atom's shortest bond.", "A label such as Se1 counts that element's sites, in the structure's order.", "The values with spin–orbit coupling rest on a further run, with no atom moved and the spins started along c. All the others leave it out. A small change in an actinide's spin doesn't show that the coupling matters little.", "A partly filled 5f shell has several states in r²SCAN, and a calculation can end in one that is up to 0.1 eV per atom above the lowest, with another gap and another ranking of the magnetic orders.", "The moments on plutonium are the spins alone, without the orbital moment, which opposes the spin and is usually as large or larger. The real moments on plutonium, and their order, may be quite different, or they may vanish. With five 5f electrons plutonium's real moment is about 1 μB at most, and with six it is zero, so a larger spin here doesn't mean a larger real moment.", "r²SCAN puts the filled 5f levels of plutonium too high and the empty ones too low, so the real gap may be much wider than r²SCAN's."], "caution": "Some of these results are doubtful; see the notes after them.", "structure": {"cell": {"a": 4.14, "b": 15.605, "c": 10.691}, "sites": [["Cs", "4c", 0, 0.2582, 0.25], ["Cu", "4c", 0, 0.5355, 0.25], ["Pu", "4a", 0, 0, 0], ["Se", "4c", 0, 0.9454, 0.25], ["Se", "8f", 0, 0.3829, 0.5583]], "relaxed_in": "r²SCAN+rVV10", "starting_structure": "a guess, made by putting other elements into another crystal's structure, and relaxing or resizing it with learned potentials"}, "values": {"magnetic_order": "antiferromagnetic", "kind_of_order_is_decided_in_this_method": false, "net_moment_μB_per_formula_unit": 0.0, "site_moments_μB": {"Cu": [0.13, -0.13], "Pu": [4.27, -4.27], "Se1": [0.1, -0.1], "Se2": [0.09, -0.09]}, "with_spin_orbit": {"sizes_of_spin_moments_μB": {"Pu": 4.05}}, "without_it_on_the_same_k_points": {"sizes_of_spin_moments_μB": {"Pu": 4.27}}, "list_of_orders": [{"order": "the ground state's order (spins opposed in none of the Pu–Pu pairs at 4.14 Å, none at 5.35 Å and all at 8.07 Å)", "energy_meV_per_magnetic_atom": -0.4}, {"order": "parallel spins", "energy_meV_per_magnetic_atom": 0}, {"order": "spins opposed in none of the Pu–Pu pairs at 4.14 Å, half at 5.35 Å and all at 8.07 Å", "energy_meV_per_magnetic_atom": 13.8}, {"order": "spins opposed in none of the Pu–Pu pairs at 4.14 Å, half at 5.35 Å and none at 8.07 Å", "energy_meV_per_magnetic_atom": 14.1}, {"order": "spins opposed in all of the Pu–Pu pairs at 4.14 Å, all at 5.35 Å and half at 8.07 Å", "energy_meV_per_magnetic_atom": 38}]}, "ground_state": {"method": "r²SCAN+rVV10", "program": "dft", "energy_above_hull_meV_per_atom": 0}, "notes_on_the_results": {"notes": ["By their coarse meshes of k-points, the list's energies can be several meV off.", "The magnetic order is undecided, since the lowest states are too close to rank with confidence. One of them has a net moment of 4.0 μB per formula unit, and the values are for another. Spins are parallel out to 6.76 Å, and opposed in all of the Pu–Pu pairs at 8.07 Å and in none at 8.28 Å. The spins form alternating (010) layers, 7.8 Å apart. The pairs that Se bridges at over 140° are Pu–Se–Pu at 5.35 Å (145°), all parallel.", "This is the lowest state found from nine collinear starts. The list's distances and energies, per Pu, are from rougher runs with fewer k-points, on the structure relaxed from parallel spins. With the full k-points, and relaxed only where that promised a gain, this state lies 0.4 meV per Pu below parallel spins. Relaxing this order promised next to no gain, so its structure is the one to which the parallel start relaxed. The list leaves out further states, from +18.1 up.", "The ground state's band edges weren't searched for again with spin–orbit coupling, so its gap with that may be too wide."]}}